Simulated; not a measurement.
{"formula": "Ba2Ag3InAl4", "space_group": "P-4m2", "property": "electric field gradients and quadrupole couplings", "method": {"name": "r²SCAN", "program": "dft", "known_error": "In our tests on 74 crystals, 83 quadrupole couplings of various elements lay typically 10% from the measured ones, and within 25% four times in five, though small ones can be far off."}, "notes": ["The gradients are for atoms at rest. Vzz is the tensor's principal value of largest size. A coupling is the size of eQVzz/h, for the isotope's tabulated quadrupole moment Q (Stone, IAEA, INDC(NDS)-0833, 2021). A site's number counts its element's sites in the structure's order.", "Spin–orbit coupling is left out, which can move the gradients at and beside In. In our tests it moved some heavy elements' by next to nothing, and Bi's in Bi₂Se₃ by over half."], "caution": "Some of these results are doubtful; see the notes after them.", "structure": {"cell": {"a": 4.623, "c": 11.355}, "sites": [["Ba", "2g", 0, 0.5, 0.2538], ["Ag", "1a", 0, 0, 0], ["Ag", "2g", 0, 0.5, 0.622], ["In", "1b", 0.5, 0.5, 0], ["Al", "1c", 0.5, 0.5, 0.5], ["Al", "1d", 0, 0, 0.5], ["Al", "2g", 0, 0.5, 0.8621]], "relaxed_in": "r²SCAN", "starting_structure": "a calculated one from the Alexandria database"}, "values": {"sites": {"Ba": {"Vzz_1e21_V_per_m2": 3.67, "asymmetry": 0.5, "isotope": "137Ba", "quadrupole_coupling_size_MHz": 20.9, "highest_NQR_line_MHz": 10.9}, "Ag1": {"Vzz_1e21_V_per_m2": -1.6, "asymmetry": 0.0}, "Ag2": {"Vzz_1e21_V_per_m2": -1.4, "asymmetry": 0.47}, "In": {"Vzz_1e21_V_per_m2": -7.7, "asymmetry": 0.0, "isotope": "115In", "quadrupole_coupling_size_MHz": 144, "highest_NQR_line_MHz": 24.0}, "Al1": {"Vzz_1e21_V_per_m2": -0.65, "asymmetry": 0.0, "Vzz_axis": "along c", "isotope": "27Al", "quadrupole_coupling_size_MHz": 2.32, "highest_NQR_line_MHz": 0.695}, "Al2": {"Vzz_1e21_V_per_m2": -0.48, "asymmetry": 0.0, "Vzz_axis": "along c", "isotope": "27Al", "quadrupole_coupling_size_MHz": 1.7, "highest_NQR_line_MHz": 0.511}, "Al3": {"Vzz_1e21_V_per_m2": 0.56, "asymmetry": 0.99, "isotope": "27Al", "quadrupole_coupling_size_MHz": 1.99, "highest_NQR_line_MHz": 0.528}}}, "ground_state": {"method": "r²SCAN", "program": "dft", "energy_above_hull_meV_per_atom": 95, "magnetic_order": "none"}, "notes_on_the_results": {"notes": ["By Löwdin's projections, Al1's p orbital along the axis of Vzz holds 0.80 electrons, and the two across it 0.74 each on average; Al2's p orbital along the axis of Vzz holds 0.78 electrons, and the two across it 0.74 each on average; Al3's p orbital along the axis of Vzz holds 0.78 electrons, and the two across it 0.74 each on average. These counts move charge from anions to cations, so they compare only between sites with like neighbours, and to about 0.03 electron. In our tests an imbalance of under 0.2 electron followed the gradient poorly.", "At Ba, Ag1, Ag2 and In, a coarser mesh of k-points may change the gradient by up to a quarter, or by 0.04 × 10²¹ V/m² where it is small.", "Where the asymmetry is near 1, Vzz's sign and axis say little."]}, "run_times": {"this_property": ["r²SCAN single point with electric field gradients, 2 runs (10 atoms): 13 s (768 k-points) and 16 s (1,620 k-points) on 16 vCPUs (AMD EPYC).", "r²SCAN single point (10 atoms, 384 k-points): 26 s on 4 vCPUs (AMD EPYC).", "Together these used 9.5 vCPU-minutes."]}}